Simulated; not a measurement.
{"fragment": "CCHCHCHC", "formula": "C5H3", "face": "Al₃Ta(110)", "about": "Part of a network of reactions for the thermal atomic layer deposition of Al3Ta on itself. The slab was cut from the crystal at rev-vdW-DF2's lattice (a = 3.846, c = 8.550 Å), and is 8.1 Å thick, with its lowest 57% of atoms held and Al outermost. In rev-vdW-DF2 it had the lowest surface energy of 23 endings of 9 low-index faces that aren't polar, each in its smallest cell, at chemical potentials midway between those of the film's equilibria with its two neighbouring solids. In rev-vdW-DF2's tests of this slab with Cl, CO and an adatom, a finer k-mesh than the energies' moved an energy of adsorption by up to 0.01 eV (0.7%), a wider cell (where the site was the same) by 0.01 eV (0.6%), and more held layers by 0.04 eV (2.3%), where the percentages are of those energies' mean size.", "method": "Plane-wave PAW DFT. rev-vdW-DF2 made the structures and vibrations, from starts that learned potentials proposed, and r²SCAN+rVV10, optB88-vdW and RPBE are single points on those structures. optB88-vdW is close kin to rev-vdW-DF2, so their agreement shows little, and RPBE has no dispersion, so it binds large fragments too weakly. A star marks what is adsorbed. Each fragment is alone in its cell on a clean face, where a film that grows is crowded and rough. Energies are electronic, with no zero-point energy unless they say so. The slab is Al66Ta18, with its lowest 48 atoms held, in a cell of 1.40 nm² by 25 Å, with a dipole correction. Its k-mesh is 2×2 shifted for structures and 3×3 for energies, which are extrapolated from a Gaussian smearing of 0.2 eV. Each energy had a search for lower electronic states. rev-vdW-DF2's also tested for a magnet, and the other methods have spin only where it found one. Free molecules and solids were relaxed in rev-vdW-DF2 too, in cells and meshes of their own, and each method has one cutoff for them and the slab. Atoms count as bonded within 1.22 times the sum of their covalent radii plus 0.1 Å, and hollows of different stacking aren't told apart. Wavenumbers are with the slab held still, so by the reduced mass the stretch of a bond to one of its atoms is too low, by up to about half where that atom is much the lighter.", "search": "The learned potential PET-MAD relaxed 112 starts, which were made by docking it at random sites. It then tried 96 changes to the lowest. Another learned potential relaxed 144 more starts. DFT relaxed 2 of the proposed structures.", "known_errors": ["Against 9 binding energies of H, O and small molecules on Ru, Rh and Ir, derived from measurements, the mean absolute error was 0.33 eV (29% of the mean size) in rev-vdW-DF2, 0.49 (43%) in r²SCAN+rVV10, 0.33 (29%) in optB88-vdW and 0.29 (25%) in RPBE. In rev-vdW-DF2, all of them were too strong. RPBE's error is mostly that of NH₃ and two alkanes, which it binds too weakly or not at all. In rev-vdW-DF2, 7 differences between them of over 0.2 eV (0.61 on average) were 25% off, and 100% had the right sign. So rev-vdW-DF2 missed our pass mark (0.2 eV and 25%, with differences under 50% off and 85% right in sign). Trends between faces are barely tested. No measured case had a halogen, a precursor or a large ligand, or was on Mo or a compound.", "A random 75 early fragments were searched again, about three times as hard and from another seed. In rev-vdW-DF2 that found a state over 0.1 eV lower (3% of a mean formation energy) in 6 of them, by at most 0.8 eV. The larger ones among them had had about 50 to 65 starts on PET-MAD, where later ones have 112."], "first_starts_that_became_something_else_on_PET-MAD": {"cyclo[CCCHCHCH]*": 13, "cyclo[CCH(CHC)CH]*": 3, "[CH]1[C]2[C]3[CH][CH]123*": 2, "[C][CH]1[C]2[CH][CH]21*": 1, "others": 1}, "formation_energy_eV": {"reaction": "5 CH4(g) → CCHCHCHC* + 8.5 H2(g)", "rev-vdW-DF2": 6.56, "r²SCAN+rVV10": 7.42, "optB88-vdW": 6.4, "RPBE": 7.96, "range": "1.56 eV, 22% of their mean size (1.02 eV without RPBE)", "signs": "agree"}, "in_rev-vdW-DF2": {"bonded": "C to 2 Al and 1 Ta (×2)", "bonds_to_the_slab_Å": {"C1–Al(s)": [1.97, 1.97], "C1–Ta(s)": [2.24], "C8–Al(s)": [1.96, 1.97], "C8–Ta(s)": [2.24]}, "own_bonds_Å": {"C1–C2": 1.41, "C2–H3": 1.1, "C2–C4": 1.4, "C4–H5": 1.09, "C4–C6": 1.4, "C6–H7": 1.1, "C6–C8": 1.41}, "bader_charge_e": -3.23, "bader_charges_e": {"C1": -1.6, "C2": -0.02, "H3": 0.01, "C4": -0.04, "H5": 0.01, "C6": -0.02, "H7": 0.01, "C8": -1.6}, "work_function_eV": {"clean": 4.01, "with_it": 3.88}, "d_band_centre_of_the_bonded_atoms_when_clean_eV": 0.47, "largest_move_of_a_slab_atom_Å": 0.41, "wavenumbers_cm-1": "59 187 226 292 298 406 426 496 579 585 731 839 891 926 1020 1116 1208 1236 1333 1444 1474 2982 2984 3073", "poses_and_their_eV_above_it_on_the_structures_mesh": [["C to 2 Al and 1 Ta (×2)", 0.0], ["C to 3 Al; C to 2 Al and 1 Ta", 0.55]], "structure_Å": "C1 0.00 0.00 0.94; C2 -0.02 0.13 2.34; H3 -0.02 -0.78 2.95; C4 -0.03 1.35 3.03; H5 -0.05 1.35 4.12; C6 -0.02 2.56 2.34; H7 -0.01 3.47 2.95; C8 0.00 2.69 0.94; Ta(s) 0.00 1.35 -0.85; Al(s) 1.49 -0.94 0.07; Al(s) -1.49 -0.94 0.07; Al(s) -1.49 3.63 0.07; Al(s) 1.49 3.63 0.07"}, "run_times": ["a search for a fragment's poses with the learned potential PET-MAD (92 atoms): 762 s on 16 vCPUs (AMD EPYC).", "relaxations with a learned potential, and not DFT (92 atoms): 30 s on one shared H100.", "rev-vdW-DF2 relaxation of a slab, 3 runs (84 to 92 atoms): 35 to 312 s each on 16 vCPUs (AMD EPYC, Intel Xeon).", "rev-vdW-DF2 single point on a slab, with a search for lower electronic states, 3 runs (84 to 92 atoms): 18 to 546 s each on 16 vCPUs (AMD EPYC, Intel Xeon).", "r²SCAN+rVV10 single point on a slab, with a search for lower electronic states, 2 runs (84 to 92 atoms): 126 to 583 s each on 16 vCPUs (AMD EPYC, Intel Xeon).", "optB88-vdW single point on a slab, with a search for lower electronic states, 2 runs (84 to 92 atoms): 29 to 50 s each on 16 vCPUs (AMD EPYC).", "RPBE single point on a slab, with a search for lower electronic states, 2 runs (84 to 92 atoms): 28 to 48 s each on 16 vCPUs (AMD EPYC).", "rev-vdW-DF2 force constants of an adsorbate by finite differences in the DFT code, 2 runs (92 atoms): 405 to 787 s each on 16 vCPUs (AMD EPYC, Intel Xeon)."]}